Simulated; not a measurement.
{"formula": "CeScCl5", "space_group": "P2_1/m", "property": "band gap", "method": {"name": "HSE06, without phonons or spin–orbit coupling", "program": "dft", "known_error": "We have no test on such magnets, and in our tests on 44 magnetic insulators of 3d metals HSE06 missed the measured gap by 0.7 eV on average."}, "notes": ["The least direct gap is taken within one spin.", "HSE06's band edges were sought on its k-mesh, at points where the ground state's bands lie at or near their edges, and where its own levels pointed to a narrower gap. So a place that symmetry doesn't fix is usually taken from those bands, and is only rough.", "Coordinates of k are in the reciprocal axes of the conventional cell.", "The remaining notes are on the crystal's structure and ground state.", "r²SCAN+U can choose the wrong magnetic order, or give one to a crystal that really has none."], "caution": "The crystal's structure or ground state is in some doubt; see the notes after the results.", "structure": {"cell": {"a": 7.128, "b": 3.931, "c": 12.349, "beta": 90.88}, "sites": [["Ce", "2e", 0.0527, 0.25, 0.3272], ["Sc", "2e", 0.5731, 0.25, 0.8534], ["Cl", "2e", 0.1658, 0.25, 0.5651], ["Cl", "2e", 0.3239, 0.25, 0.0164], ["Cl", "2e", 0.6497, 0.25, 0.2133], ["Cl", "2e", 0.6516, 0.25, 0.645], ["Cl", "2e", 0.9451, 0.25, 0.8415]], "relaxed_in": "r²SCAN+U (U = 1 eV on Ce)", "starting_structure": "a calculated one from the Alexandria database"}, "values": {"band_gap_eV": 0.88, "gap_type": "between opposite spins", "valence_top_at": "near k = (0, 0.3, 0.5)", "conduction_bottom_at": "Γ", "least_direct_gap_eV": 1.02, "least_direct_gap_at": "zone-boundary point k = (0.5, 0, −0.5)", "sizes_of_the_largest_moments_within_atomic_spheres_μB": {"Ce": 1.1, "Sc": 0.39}}, "ground_state": {"method": "r²SCAN+U", "program": "dft", "energy_above_hull_meV_per_atom": 57, "band_gap_eV": 0.4, "magnetic_order": "ferromagnetic", "kind_of_order_is_decided_in_this_method": false}, "notes_on_the_results": {"notes": ["The valence top is in the majority spin, and the conduction bottom in the other.", "The remaining notes are on the crystal's structure and ground state.", "The magnetic order is undecided, since the lowest states are too close to rank with confidence.", "An order of the f orbitals shifts atoms by up to 0.02 Å, which is averaged out in the structure that is given."]}, "run_times": {"this_property": ["HSE06 single point with band energies, 2 runs (14 atoms, 30 k-points, bands at 11 k-points, spin-polarised): 28 to 51 min each on 16 vCPUs (Intel Xeon).", "PBEsol+U single point, 3 runs (14 atoms, 8 k-points, spin-polarised): 22 s to 4.2 min each on 4 vCPUs (Intel Xeon), summing to 5.8 min.", "PBEsol+U search for the lowest filling of the orbitals (14 atoms, 8 k-points, spin-polarised, light settings): 38 s on 4 vCPUs (Intel Xeon).", "Together these used 22 vCPU-hours."]}}